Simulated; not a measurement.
{"formula": "Li3Y3MnS8", "space_group": "R-3m", "property": "refractive index and optical absorption", "method": {"name": "r²SCAN by independent particles, moved to HSE06's gap, without excitons, local fields, phonons or spin–orbit coupling", "program": "dft", "known_error": "We have no test on magnets, and in our tests on 54 other crystals with direct gaps over 1.2 eV, it missed the refractive index measured below the gap by 3% on average."}, "notes": ["In a magnet one shift for all transitions is crude, and those within an ion's own shell, which colour many such crystals, are missing.", "The onsets share the error of HSE06's gap. In our tests on 44 magnetic insulators of 3d metals, HSE06 missed the measured gap, mostly an edge of absorption, by 0.7 eV on average, and was usually too wide.", "The remaining notes are on the crystal's structure and ground state.", "r²SCAN can choose the wrong magnetic order, or give one to a crystal that really has none."], "caution": "Some of these results are doubtful; see the notes after them.", "values": {"refractive_index_at_long_wavelengths": 2.56, "electronic_permittivity": 6.57, "refractive_index_at_589_nm": 2.68, "refractive_index_at_589_nm_by_polarisation": {"across c": 2.73, "along c": 2.6}, "birefringence_at_long_wavelengths": 0.17, "birefringence_at_589_nm": 0.358, "abbe_number": null, "onset_of_direct_absorption_at_1_per_μm_eV": 1.61, "onset_above_band_gap_eV": 0.41, "onset_of_direct_absorption_at_10_per_μm_eV": 1.94, "direct_absorption_at_589_nm_per_μm": 11, "efficiency_of_an_ideal_solar_cell_0.5_μm_thick_by_direct_absorption_percent": 22.1}, "structure": {"cell": {"a": 7.656, "c": 18.328}, "sites": [["Li", "9d", 0.5, 0, 0.5], ["Y", "9e", 0.5, 0, 0], ["Mn", "3a", 0, 0, 0], ["S", "6c", 0, 0, 0.2495], ["S", "18h", 0.1484, 0.8516, 0.0775]], "relaxed_in": "r²SCAN", "starting_structure": "a calculated one from the Alexandria database"}, "ground_state": {"method": "r²SCAN", "program": "dft", "energy_above_hull_meV_per_atom": 48, "magnetic_order": "antiferromagnetic"}, "notes_on_the_results": {"notes": ["Every transition is moved up by 0.39 eV, which makes the least direct gap 1.44 eV, as in HSE06. The band gap in HSE06 is 1.21 eV, and without phonons nothing is absorbed between the two.", "The transition across r²SCAN's least direct gap is weak: its Kane energy 2|p|²/m is 0.01 eV, as a mean over polarisations (0.02 across c and 0.00 along c). The first transition at that point whose mean Kane energy is 1 eV or more lies 1.86 eV higher.", "Some polarisation reaches 1 per μm at 1.53 eV, and at 1.67 eV all of them do, a spread of 0.14 eV. By axis, it is first reached at 1.59 eV across c and 1.66 eV along c.", "Up to 8 eV, the mean ε₂, smoothed by 0.1 eV, has peaks of 2.9 at 2.0 eV, 5.5 at 4.3 eV and 7.7 at 6.7 eV.", "Light of 589 nm lies above the direct gap, so the index there is the real part of a complex one, which we haven't tested and which can change fast with the wavelength. The mean index doesn't rise from 656 nm to 486, where it is 2.99 and 2.77, so it has no Abbe number.", "Sunlight (AM1.5G) offers 39.7 mA/cm² above the band gap of 1.21 eV, of which a film 500 nm thick on a mirror, with no reflection at its front, absorbs 26.7 by direct transitions. With only the radiative loss of a perfect absorber with that gap, a film's efficiency would be 22.1%.", "The order of its spins splits polarisations that the given structure makes alike, so the spread of the onsets is unsure, and the birefringence may owe something to that order.", "The remaining notes are on the crystal's structure and ground state.", "Without a U, the gap in r²SCAN of a compound with moments on an open d shell can be several times too narrow."]}, "run_times": {"this_property": ["HSE06 single point with band energies (30 atoms, 12 k-points, bands at 8 k-points, spin-polarised): 2.9 min on 16 vCPUs (Intel Xeon).", "HSE06 single point with band energies (30 atoms, 12 k-points, bands at 8 k-points, spin-polarised): 2.4 min on 32 vCPUs (Intel Xeon).", "PBEsol+U single point, 6 runs (30 atoms, 4 k-points, spin-polarised): 18 to 30 s each on 4 vCPUs (Intel Xeon), summing to 2.4 min.", "PBEsol+U search for the lowest filling of the orbitals (30 atoms, 4 k-points, spin-polarised, light settings): 16 s on 4 vCPUs (Intel Xeon).", "r²SCAN single point with independent-particle optics (30 atoms, 64 k-points, 263 bands, k·p interpolation between the k-points, spin-polarised): 5.2 min on 16 vCPUs (Intel Xeon).", "r²SCAN single point with independent-particle optics (30 atoms, 64 k-points, 1 k-point for the optics, 82 empty bands, spin-polarised): 2.9 min on 16 vCPUs (Intel Xeon).", "Together these used 4.4 vCPU-hours."]}}